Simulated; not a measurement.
{"formula": "Co3Sn4", "space_group": "R-3m", "property": "magnetic ground state among collinear orders", "method": {"name": "r²SCAN", "program": "dft", "known_error": "On metals of V to Ni other than oxides and halides in our tests, it told rightly whether a magnet has a net moment or is an antiferromagnet in 82 of 96, made strong magnets' net moments 14% too large on average, and gave moments to 13 of 22 that have no magnetic order. Its competing phases and elements may have used any of our builds. Put on one zero, their energies agreed within 0.13 meV per atom in nine of ten, but about one magnetic run in fifty ended in another state."}, "notes": ["The moments are spins alone, and a site's is that within a sphere whose radius is about 0.4 of its atom's shortest bond.", "A label such as Co1 counts that element's sites, in the structure's order.", "The values with spin–orbit coupling rest on a further run, with no atom moved and the spins started along c. All the others leave it out.", "r²SCAN puts the magnetic metals Cr, Fe and Co too low in energy beside many of their compounds, so one that has been made can seem unstable, most of all where that element is among its competing phases. r²SCAN puts grey tin, the reference for Sn, about 0.1 eV per atom too far below white tin, the metal (against the real difference in Mehl et al., arXiv:2010.07168). So a metal's formation energy can be about 0.1 eV too high for each Sn atom, as our fit to measured intermetallics also finds, with a wide scatter. That changes its energy above the hull only where elemental Sn is a competing phase.", "Plain r²SCAN's moments in the antiferromagnetic metals that we tested were about right where the measured ones are large, but 1 to 2 μB too high where those are about 2 μB or less. Plain r²SCAN also gives moments, small or large, to many metals that have no magnetic order."], "caution": "Some of these results are doubtful; see the notes after them.", "values": {"magnetic_order": "antiferromagnetic", "kind_of_order_is_decided_in_this_method": true, "net_moment_μB_per_formula_unit": 0.0, "site_moments_μB": {"Co1": [1.4, -1.4], "Co2": [1.06, -1.06], "Sn1": [0.04, -0.04], "Sn2": [0.04, -0.04]}, "with_spin_orbit": {"sizes_of_spin_moments_μB": {"Co": {"from": 1.06, "to": 1.4}}}, "without_it_on_the_same_k_points": {"sizes_of_spin_moments_μB": {"Co": {"from": 1.06, "to": 1.4}}}, "list_of_orders": [{"order": "the ground state's order (spins opposed in none of the Co1–Co1 pairs at 4.14 Å and all of the Co2–Co2 pairs at 4.57 Å)", "energy_meV_per_magnetic_atom": -31}, {"order": "spins opposed in 2/3 of the Co1–Co1 pairs at 4.14 Å and 2/3 of the Co2–Co2 pairs at 4.57 Å", "energy_meV_per_magnetic_atom": -20}, {"order": "spins opposed in 2/3 of the Co1–Co1 pairs at 4.14 Å and 1/3 of the Co2–Co2 pairs at 4.57 Å", "energy_meV_per_magnetic_atom": -9.4}, {"order": "parallel spins", "energy_meV_per_magnetic_atom": 0}]}, "structure": {"cell": {"a": 4.158, "c": 25.814}, "sites": [["Co", "3a", 0, 0, 0], ["Co", "6c", 0, 0, 0.0916], ["Sn", "6c", 0, 0, 0.2006], ["Sn", "6c", 0, 0, 0.3801]], "relaxed_in": "r²SCAN", "starting_structure": "a calculated one from the Alexandria database"}, "ground_state": {"method": "r²SCAN", "program": "dft", "energy_above_hull_meV_per_atom": 91}, "notes_on_the_results": {"notes": ["By their coarse meshes of k-points, the list's energies can be several meV off.", "Another structure of this formula, one built by analogy with a form of Ni₃Sn₄, in space group C2/m, lies 20 meV per atom below the crystal.", "Spins are parallel out to 4.16 Å, and opposed in all of the Co2–Co2 pairs at 4.56 Å and in none at 4.73 Å. The spins form (001) layers 2.4 to 3.9 Å apart, three up and three down.", "This is the lowest state found from ten collinear starts. The list's distances and energies, per Co, are from rougher runs with fewer k-points, on the structure relaxed from parallel spins. With the two compared states relaxed and with the full k-points, this state lies 31 meV per Co below parallel spins. The list leaves out the state without moments, which lies at +154."]}}